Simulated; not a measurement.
{"film": "amorphous InGaZnO₄ of low density (5.24 g/cm³)", "defect": "an oxygen vacancy", "method": "Plane-wave PAW DFT in VASP 6.6.1, with the potentials In_d, Ga_d_GW, Zn, O and H, at 450 eV, in a periodic amorphous cell of about 72 metal atoms, made self-consistent at the one k-point (¼, ¼, ¼). Each run begins with a rough one in PBEsol, which in a charged cell gives a BRMIX warning, as it starts from neutral atoms. Every run is a single point at a structure that r²SCAN relaxed in our DFT code, in a cell that a learned potential had quenched. A defect's structure is a minimum from a search about one site. It needn't be the lowest there, nor its charge the stable one. The cell has one defect for about 100 O, and a uniform background cancels any charge. Its O are matched to the perfect film's by the least movement, which also names any vacant site, and a distance from the defect is from the nearest of that site and its H. r²SCAN and LAK are meta-GGAs, and HSE06 is a screened hybrid. A quadrupole coupling, as NMR sees it, is C_Q = eQV_zz/h, where V_zz is the largest principal value in size of the electric field gradient at the nucleus, with the atoms at rest and no spin. η is that tensor's asymmetry, from 0 to 1, and near 1 the sign of C_Q means little. Q is 2.85783 for ²H, −25.58 for ¹⁷O, 772 for ¹¹⁵In, 107 for ⁷¹Ga and 122 for ⁶⁷Zn, in mb (Pyykkö, Mol. Phys. 116, 1328, 2018), the last good to 8%. The cores are frozen, so their polarisation is left out. The atoms described are any H, any hydroxyl's O, the nearest metal to any H on metal and, where electrons are trapped, the nearby metal or pair of metals whose spheres gain most s electrons in r²SCAN. Beside an H, those must also match the metals that hold the electrons in our DFT code. If that leaves no O or no metal, the most changed one is added, which is that within 4 Å whose 1s level the defect moves most, up or down. In, Ga and Zn count as bonded to O within 2.65, 2.35 and 2.5 Å, and to H within 2.45, 2.2 and 2.25, and H to O within 1.3.", "film's_making": "The film is modelled by 8 cubic, periodic and stoichiometric cells of 168 atoms, with no surface and no hydrogen of their own. A learned potential cooled each from a melt, at 10 K/ps from 1,900 to 700 K, in a swollen box that it then released, which left it less dense, with wider voids. r²SCAN relaxed the cells to zero pressure, though a cube keeps a shear stress of about 1 GPa, and aged them: it put a vacancy (neutral, and +2) or a proton at each O, or a hydride beside each metal atom, relaxed, undid that and relaxed again, and kept any form that was over 0.04 eV lower with no O–O or metal–metal bond. A wider search can still find lower ones. A sputtered or ALD film isn't made so, and its structure may differ.", "known_errors": "Against PySCF's r²SCAN with all electrons in 11 small molecules, the gradients at In, Ga and Zn were on average 10 to 12% too small with the usual potentials, and 2 to 4% with semicore ones, which free the next s and p shells. With either they were about 4% too small at O, and 3% too large at H. In four cells of amorphous InGaZnO₄, semicore potentials raised In's by 10%, Ga's by 9% and Zn's by 4%. No value here is corrected for that. In five defects' cells with the usual potentials, a cutoff of 600 eV or four k-points moved an element's in r²SCAN by under 1% on average. No larger cell was tried, and no second code has repeated a film.", "lab_check": "Against seven measured couplings of Zn, Ga and O in crystalline oxides and hydroxides, r²SCAN's median miss was 20%, which misses our bar of 15%, LAK's 20% and HSE06's 18%. r²SCAN's were 20 to 26% too small at three Ga, 43% at the one Zn, and up to 17% too large at three O. With semicore potentials, which we tried afterwards, its median miss was 18%. We found none at In or H, or in a film.", "series": "Quadrupole couplings: oxygen vacancies in amorphous InGaZnO₄ of low density (5.24 g/cm³)", "cell": {"name": "cell 4, site 95", "atoms_with_no_defect": "In24 Ga24 Zn24 O96", "side_Å": 13.5, "film's_density_g/cm³": 5.24}, "charge": "0", "metals_about_the_vacant_site_in_the_perfect_film": "InGaZn", "atoms_within_4_Å_of_the_defect_or_described_below,_by_their_numbers_in_this_cell,_xyz_in_Å": "the vacant site: 0.00 0.00 0.00; Zn 67: -0.99 -0.90 -1.00; In 8: 1.31 -1.06 0.20; O 163: 1.98 1.27 0.47; O 87: -1.38 0.73 -1.94; O 112: 1.02 -1.13 2.31; Ga 29: 0.77 2.47 1.14; O 91: -0.11 1.68 2.54; In 23: 0.02 2.27 -2.05; O 108: -0.25 3.16 -0.19; Ga 45: -0.10 -0.08 3.27; O 125: -2.32 -2.32 -0.72; O 161: 3.29 -1.18 -0.75; O 117: 1.71 1.39 -2.90; O 104: -3.54 -0.28 1.11; O 77: 2.01 -3.19 0.71; In 10: 3.06 -0.05 -2.48", "nuclei": [{"nucleus": "¹⁷O of atom 104", "is": "the most changed O within 4 Å", "neighbours_(and_how_many_O_each_metal_has)": "Zn at 1.94 Å (4 O), Zn at 1.96 Å (4 O), In at 2.00 Å (4 O)", "from_the_defect_Å": 3.72, "in_the_perfect_film": "In at 2.05 Å (5 O), Zn at 2.06 Å (4 O), Zn at 2.06 Å (4 O), Zn at 2.09 Å (4 O)", "moved_from_there_Å": 0.31, "in_the_perfect_film_in_r²SCAN": {"C_Q_MHz": 2.86, "η": 0.99}, "C_Q_MHz": {"r²SCAN": -4.36, "LAK": -4.07, "HSE06": -4.64}, "η": {"r²SCAN": 0.8, "LAK": 0.77, "HSE06": 0.79}}, {"nucleus": "¹¹⁵In of atom 8", "is": "a metal with a share of the trapped electrons", "neighbours": "O at 2.12, 2.20, 2.30 and 2.44 Å; nearest metal Zn at 2.60 Å", "from_the_defect_Å": 1.69, "in_the_perfect_film": "O at 2.08, 2.10, 2.11, 2.20 and 2.21 Å; nearest metal Ga at 2.90 Å", "moved_from_there_Å": 0.63, "s_electrons_gained_in_r²SCAN": 0.16, "in_the_perfect_film_in_r²SCAN": {"C_Q_MHz": 290, "η": 0.54}, "C_Q_MHz": {"r²SCAN": 287, "LAK": 287, "HSE06": 302}, "η": {"r²SCAN": 0.89, "LAK": 0.92, "HSE06": 0.94}}, {"nucleus": "⁶⁷Zn of atom 67", "is": "a metal with a share of the trapped electrons", "neighbours": "O at 1.93 and 1.96 Å; nearest metal In at 2.60 Å", "from_the_defect_Å": 1.67, "in_the_perfect_film": "O at 1.91, 1.96, 1.99 and 2.09 Å; nearest metal Zn at 2.90 Å", "moved_from_there_Å": 1.07, "s_electrons_gained_in_r²SCAN": 0.1, "in_the_perfect_film_in_r²SCAN": {"C_Q_MHz": 17.4, "η": 0.82}, "C_Q_MHz": {"r²SCAN": 43.5, "LAK": 44.2, "HSE06": 44.5}, "η": {"r²SCAN": 0.25, "LAK": 0.23, "HSE06": 0.23}}], "other_atoms_within_4_Å": {"columns": "the atom (and its neighbours), its distance from the defect in Å, C_Q in MHz in the perfect film in r²SCAN, the same here in r²SCAN, LAK and HSE06, and η here in r²SCAN", "rows": ["O 163 (InGaZn) 2.40 3.78 4.66 4.30 4.85 0.08", "O 87 (InGaZn) 2.49 4.27 3.49 3.14 3.70 0.24", "O 112 (In2Ga) 2.76 4.92 4.62 4.15 4.89 0.78", "Ga 29 (4 O) 2.82 11.7 19.9 19.9 20.8 0.40", "O 91 (Ga2Zn) 3.05 4.68 5.05 4.66 5.27 0.67", "In 23 (5 O) 3.06 224 219 215 229 0.53", "O 108 (In2Ga) 3.17 5.14 4.59 4.17 4.81 0.47", "Ga 45 (4 O) 3.27 14.6 18.8 18.7 19.4 0.85", "O 125 (GaZn3) 3.36 1.61 1.00 0.91 1.02 0.85", "O 161 (In2Zn2) 3.57 3.50 3.47 3.05 3.70 0.84", "O 117 (In2Zn) 3.65 4.79 4.46 4.01 4.72 0.91", "O 77 (In3Zn) 3.84 3.12 2.26 2.03 2.48 0.56", "In 10 (4 O) 3.94 289 285 278 304 0.90"]}, "run_times": ["r²SCAN ground state, with core levels and field gradients, in VASP, 2 runs (167 to 168 atoms): 633 to 655 s each on 16 vCPUs (AMD EPYC, Intel Xeon).", "LAK ground state, with core levels and field gradients, in VASP (167 atoms): 693 s on 16 vCPUs (AMD EPYC).", "HSE06 ground state, with core levels and field gradients, in VASP (167 atoms): 2,373 s on 16 vCPUs (AMD EPYC)."]}